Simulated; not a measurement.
{"formula": "K4(H2P2O7)2·H2O", "space_group": "C2/c", "property": "point defect", "of": {"defect": "interstitial Cu"}, "method": {"name": "r²SCAN supercell at one k-point, searched from several starting structures in PBEsol, corrected for its size, and set against HSE06's band edges", "program": "VASP 6.6.1, with our DFT code for the band edges and the permittivity, and pydefect 0.10.1 for the correction", "known_error": "Twenty-nine levels of Ti to Cu, nearly all in tetrahedral semiconductors, were 0.2 eV from measured ones on average, but both in gaps of over 3.5 eV were 0.8 too high; formation energies were 0.5 eV off for Schottky and Frenkel pairs, nearly all in halides, and a like calculation of neutral oxygen vacancies was 0.8 eV off."}, "notes": ["Charges from +3 to −1 were calculated, in a supercell of 116 atoms whose images lie 9.7 Å apart. There, at one mean-value k-point, away from Γ, VASP relaxed twelve defect structures with PBEsol, and then, with r²SCAN, the best at each charge that the defect held. A relaxation stops, often at its first step in the second functional, once it is predicted to gain under 4 meV more in the first or 8 meV in the second, and that gain is counted. One that runs out of steps may have up to 50 meV left. The size correction (after Kumagai and Oba) uses a static permittivity of 5.0 to 5.6 by axis.", "Each charge's spin was chosen at a k-point that splits degenerate levels, and in PBEsol unless another came close there, so a higher one may be the true one. Only its likeliest places were calculated, so a lower one may have been missed. Only the nearest neighbours are listed, so longer bonds may be left out.", "The remaining notes are on the crystal's structure and ground state.", "The gap in r²SCAN is typically 20 to 30% too narrow, by our tests."], "caution": "Some of these results are doubtful; see the notes after them.", "values": {"stable_charges": null, "transition_levels": null, "formation_energy_with_fermi_level_at_valence_band_top_eV": null, "formation_energy_with_fermi_level_in_mid_gap_eV": null}, "structure": {"cell": {"a": 18.031, "b": 6.925, "c": 14.262, "beta": 121.07}, "sites": [["K", "8f", 0.0164, 0.2233, 0.3961], ["K", "8f", 0.2232, 0.4079, 0.3711], ["H", "8f", 0.0494, 0.4122, 0.7868], ["H", "8f", 0.0911, 0.2983, 0.65], ["H", "8f", 0.1461, 0.2398, 0.9665], ["P", "8f", 0.1409, 0.0937, 0.7846], ["P", "8f", 0.1697, 0.4456, 0.0939], ["O", "4e", 0, 0.5009, 0.25], ["O", "8f", 0.0828, 0.1565, 0.6608], ["O", "8f", 0.1112, 0.4856, 0.1377], ["O", "8f", 0.1142, 0.1009, 0.3003], ["O", "8f", 0.148, 0.2394, 0.0389], ["O", "8f", 0.1444, 0.2548, 0.8581], ["O", "8f", 0.1751, 0.4044, 0.5224], ["O", "8f", 0.2354, 0.0826, 0.7962]], "relaxed_in": "r²SCAN", "starting_structure": "a calculated one from the Materials Project"}, "ground_state": {"method": "r²SCAN", "program": "our DFT code", "energy_above_hull_meV_per_atom": 14, "magnetic_order": "none"}, "notes_on_the_results": {"notes": ["The band edges are HSE06's, by our DFT code, 7.1 eV apart. Aligned by the mean electrostatic potential, HSE06's valence-band top lies 0.83 eV below r²SCAN's, and its conduction-band bottom 0.28 eV above r²SCAN's, whose gap is 6.01 eV with the supercell's settings. Unless it is said below, a deep level stays put while those edges move, so its depth changes by that edge's shift.", "The defect's levels aren't settled, since at a charge of +3 a run didn't finish or didn't settle, and at a charge of −1 the whole cell rearranged. Started from the same rearrangement, the perfect supercell gains nothing that matters in PBEsol, so the rearrangement is the defect's own, and reaches too far for this cell.", "The study goes on without counting those runs of the defect, so none of the numbers below is settled. As the Fermi level rises through the gap, the defect's charge goes from +2 to +1, then −1. (+2/+1) lies 1.36 eV above the valence-band top and 5.76 eV below the conduction-band bottom. (+1/−1) lies 6.05 eV above the valence-band top and 1.07 eV below the conduction-band bottom. It takes more than one electron at once, but there the charge 0 lies 0.06 eV higher, so near that a negative U isn't shown.", "At a charge of +1, it has 2 O at 1.86 Å, and 2 K atoms have moved 0.9 Å away from it. At a charge of +2, with one unpaired electron and 68% of the atoms' spin on one Cu, it has 3 O at 1.83 to 1.88 Å, and 2 K atoms have moved 1.1 to 1.2 Å away from it. At a charge of −1, it has 3 O at 2.56 to 3.01 Å, 1 H at 2.69 Å and 2 K at 2.86 to 2.93 Å, and 2 O atoms have moved 0.6 to 0.8 Å away from it.", "Formation energy, not settled: 1.63 eV with the Fermi level in mid-gap (−3.28 eV at the valence-band top and 3.05 eV at the conduction-band bottom), under the conditions of growth that favour the defect most, with a chemical potential, counted from the element at 0 K, of 0.00 eV for Cu, in equilibrium with elemental Cu. Where the energy is below zero, the defect would form until it had moved the Fermi level.", "At a charge of +2 the defect can capture an electron from the conduction-band bottom, which frees 5.76 eV. Its luminescence isn't settled, since its levels aren't, so these numbers are only for information. The atoms then move, by 8.9 amu^½ Å in mass-weighted distance, and give 1.45 eV to phonons, so the emission peaks at 4.31 eV. Of that relaxation, 0.44 eV is the correction for the cell's size, mostly for the ions' polarisation beyond it. The motion and its forces are only those within the cell. By the forces that set off that motion, the phonons' mean energy is 115 meV, and so the Huang–Rhys factor is 13. That makes the band 0.96 eV wide at half its height in the cold, and 0.97 eV at 300 K. The two states' parabolas cross 3.2 eV up, which is the classical barrier to capture without light. Any error in HSE06's gap passes into these energies.", "At a charge of +3 and −1 at least one starting structure didn't settle, or rearranged the whole cell, and is left out. Where Cu has a partly filled d or f shell, its levels are less sure, since r²SCAN misplaces such a shell.", "These further numbers aren't settled. Another state at a charge of −1 isn't counted, since the whole cell rearranged. If it is counted, then by r²SCAN's own states, at +3, +2, +1, 0 and −1, (+1/−1) lies 2.53 eV below the conduction-band bottom."]}, "run_times": {"this_property": ["Our DFT code, r²SCAN single point (58 atoms, 24 k-points): 20 s on 16 vCPUs (Intel Xeon).", "Our DFT code, HSE06 single point with band energies (58 atoms, 12 k-points, bands at 1 k-point): 8.8 min on 32 vCPUs (Intel Xeon).", "Our DFT code, r²SCAN single point with band energies (58 atoms, 30 k-points, bands at 4 k-points): 28 s on 16 vCPUs (Intel Xeon).", "Our DFT code, r²SCAN DFPT Γ-point phonons, permittivity and Born charges with their ground state (58 atoms, 24 k-points, further k-points of its own for the field's response): 7.4 min on 16 vCPUs (Intel Xeon).", "pydefect, finite-size charge corrections, 16 runs: 2 to 3 s each on 4 vCPUs, summing to 38 s.", "Its runs, timed or not, include those on the perfect crystal, and any on an element, but not those behind its hull of competing phases."]}}